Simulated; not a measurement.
{"formula": "BaPd(IO3)4", "space_group": "P1", "property": "relaxed structure and ground state", "method": {"name": "optB88-vdW", "program": "VASP 6.6.1", "in_general": "The crystal is relaxed with density functional theory in VASP, a plane-wave PAW code, using optB88-vdW, a nonlocal van der Waals functional, with spin. DFT starts from a learned potential's guess (PET-MAD or PET-OMat) where that lies near the starting structure, and from the starting structure too where the guess goes far. A few collinear magnetic orders are tried wherever a moment survives, and the relaxation keeps the starting symmetry unless such an order lowers it. All this is at 0 K, for perfectly ordered crystals, without zero-point energy, spin–orbit coupling or a Hubbard U. VASP gives the energies, forces and stresses, and our own optimiser moves the atoms and the cell, with the stress corrected for the finite cutoff."}, "values": {"volume_Å3_per_atom": 16.38, "density_g_per_cm3": 5.31, "formation_energy_eV_per_atom": -0.831, "band_gap_eV": 1.91, "least_direct_gap_eV": 1.99, "magnetic_order": "none"}, "structure": {"cell": {"a": 5.728, "b": 7.326, "c": 8.052, "alpha": 105.62, "beta": 93.71, "gamma": 112.69}, "sites": [["Ba", "1a", 0.0073, 0.0009, -0.006], ["Pd", "1a", 0.2038, 0.9963, 0.4761], ["I", "1a", 0.3025, 0.6858, 0.6836], ["I", "1a", 0.3136, 0.6471, 0.1707], ["I", "1a", 0.617, 0.3436, 0.8458], ["I", "1a", 0.6836, 0.3089, 0.3406], ["O", "1a", 0.0299, 0.3938, 0.0967], ["O", "1a", 0.0635, 0.771, 0.5905], ["O", "1a", 0.1008, 0.79, 0.233], ["O", "1a", 0.1636, 0.6848, 0.8845], ["O", "1a", 0.2783, 0.2062, 0.7148], ["O", "1a", 0.332, 0.2214, 0.3596], ["O", "1a", 0.4393, 0.6538, 0.3883], ["O", "1a", 0.4907, 0.324, 0.0497], ["O", "1a", 0.5766, 0.9436, 0.7731], ["O", "1a", 0.6308, 0.6036, 0.8691], ["O", "1a", 0.675, 0.0554, 0.218], ["O", "1a", 0.8194, 0.3289, 0.562]], "relaxed_in": "optB88-vdW", "starting_structure": "a measured one from the Crystallography Open Database", "before_relaxation": {"space_group": "P1", "cell": {"a": 5.753, "b": 7.33, "c": 8.119, "alpha": 105.49, "beta": 94.39, "gamma": 112.42}, "sites": [["Ba", "1a", 0, 0, 0], ["Pd", "1a", 0.2128, 0.9973, 0.4757], ["I", "1a", 0.2985, 0.6913, 0.6889], ["I", "1a", 0.3077, 0.6441, 0.1756], ["I", "1a", 0.6072, 0.3428, 0.8489], ["I", "1a", 0.6821, 0.307, 0.3455], ["O", "1a", 0.0314, 0.3975, 0.0949], ["O", "1a", 0.0744, 0.7745, 0.5884], ["O", "1a", 0.1074, 0.7906, 0.2329], ["O", "1a", 0.1694, 0.6942, 0.8845], ["O", "1a", 0.2884, 0.212, 0.7066], ["O", "1a", 0.3424, 0.2166, 0.3568], ["O", "1a", 0.4244, 0.6466, 0.3865], ["O", "1a", 0.4844, 0.3097, 0.0453], ["O", "1a", 0.5784, 0.938, 0.7711], ["O", "1a", 0.6264, 0.6029, 0.8772], ["O", "1a", 0.6944, 0.0628, 0.227], ["O", "1a", 0.8134, 0.3406, 0.5641]]}}, "measured": ["Measured at an unlisted temperature: a = 5.753 Å, b = 7.330 Å, c = 8.119 Å, α = 105.49°, β = 94.39° and γ = 112.42° (Sun et al., Inorganic Chemistry, 2010; COD 4316840). The relaxed volume is 1.4% smaller. In the measured cell, the relaxed fractional coordinates put every atom within 0.11 Å of its measured place."], "notes_on_the_results": {"notes": ["Relaxed BaPd(IO₃)₄: space group P1, 18 atoms in the primitive cell, 16.38 Å³ per atom, 5.31 g/cm³", "Neighbours: Ba has 10 O at 2.72 to 3.33 Å [2 more O at 3.92 to 3.95 Å]. Pd has 4 O (2 at 2.01 and 2 at 2.03 Å) [PdO₄ square, angles 86 to 93°]. I1, I2, I3 and I4 have 3 O at 1.83 to 1.90 Å [IO₃ trigonal pyramid]. O1, O4, O8, O9, O10 and O11 have 1 I at 1.83 to 1.85 Å and 1 Ba at 2.72 to 2.77 Å. O2, O5 and O6 have 1 I at 1.88 to 1.90 Å, 1 Pd at 2.01 to 2.03 Å (I–O–Pd 114 to 119°) and 1 Ba at 3.02 to 3.33 Å. O3 has 1 I at 1.90 Å, 1 Pd at 2.01 Å (I–O–Pd 116°) and 1 Ba at 2.91 Å. O7 and O12 have 1 I at 1.83 to 1.84 Å. The shortest Ba–Pd distance is 3.98 Å.", "Formation energy: −0.831 eV per atom, from bcc Ba (space group Im-3m), fcc Pd (space group Fm-3m, ferromagnetic in optB88-vdW, unlike the real metal), solid I₂ (space group Cmce) and O₂ molecules.", "Magnetism: no moments survive from a start with parallel spins.", "Band gap (optB88-vdW): 1.91 eV, indirect, from the zone-boundary point k = (0, 0, 0.5) to a point near k = (0.04, 0.4, −0.3). The least direct gap is 1.99 eV, at a point near k = (0.09, 0.4, −0.37). Here k is in the reciprocal axes of the conventional cell."]}, "run_times": {"this_calculation": ["VASP, optB88-vdW single point, 2 runs (18 atoms): 59 s (16 k-points, spin-polarised, light settings) and 1.9 min (80 k-points) on 32 vCPUs (AMD EPYC).", "The learned potential PET-OMat, finite-difference Hessian to precondition DFT's relaxation (18 atoms): 14 s on 4 vCPUs (AMD EPYC).", "VASP, optB88-vdW relaxation (18 atoms, 16 k-points, 5 steps): 3.3 min on 32 vCPUs (AMD EPYC).", "VASP, optB88-vdW single point with band energies (18 atoms, 36 k-points, bands at 254 k-points): 4.7 min on 32 vCPUs (AMD EPYC).", "Together these used 5.8 vCPU-hours."]}}